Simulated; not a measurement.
{"formula": "Cs2Tl2CaCl6", "space_group": "C2/m", "property": "Bader charges", "method": {"name": "r²SCAN+rVV10, with Bader's analysis of the density", "program": "our DFT code", "known_error": "In our tests on over 100 crystals, our DFT code's and VASP's mean charges of an element differed by 0.01 e in the median, and by about 0.3 e at most, in perchlorates, where our DFT code's match a calculation with all the electrons."}, "notes": ["A Bader charge is not an oxidation state: in a salt it's usually smaller, and in an alloy it also counts how the atoms share the space.", "Our own script averages the atoms' charges, and gives any maximum of the density on a bond between two like atoms of a non-metal or metalloid to those atoms.", "The values leave out spin–orbit coupling.", "The remaining notes are on the crystal's structure and ground state.", "Without spin–orbit coupling, the gap in r²SCAN+rVV10 of a halide of Tl or Pb is typically about 10% too narrow.", "With spin–orbit coupling a gap in r²SCAN+rVV10 is usually too narrow, so it needn't be nearer the real one than the gap without."], "values": {"mean_charges_e": {"Cs": 0.86, "Tl": 0.73, "Ca": 1.6, "Cl": -0.79}, "mean_basin_volumes_Å3": {"Cs": 37.6, "Tl": 33.4, "Ca": 13.2, "Cl": 34.7}}, "structure": {"cell": {"a": 8.622, "b": 13.536, "c": 7.108, "beta": 111.61}, "sites": [["Cs", "4g", 0, 0.3483, 0], ["Tl", "4h", 0, 0.1805, 0.5], ["Ca", "2a", 0, 0, 0], ["Cl", "4i", 0.1741, 0, 0.7472], ["Cl", "8j", 0.211, 0.144, 0.2307]], "relaxed_in": "r²SCAN+rVV10", "starting_structure": "a calculated one from the Alexandria database"}, "ground_state": {"method": "r²SCAN+rVV10", "program": "our DFT code", "energy_above_hull_meV_per_atom": 76, "magnetic_order": "none"}, "notes_on_the_results": {"notes": ["The basins leave out 6% of the cell, where the density is under 0.001 electrons per bohr³."]}, "run_times": {"this_property": ["Our DFT code, r²SCAN+rVV10 single point with Bader charges (11 atoms, 120 k-points): 17 s on 16 vCPUs (Intel Xeon)."]}}